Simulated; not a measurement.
{"formula": "Mg3B7O13Cl", "space_group": "F-43c", "property": "orbital make-up of the electronic states", "method": {"name": "r²SCAN, with Löwdin's projections of the states", "program": "our DFT code", "known_error": "In our tests on 61 crystals, our DFT code and VASP agreed within 0.05 eV on a centre and 1 point on a share nine times in ten, but another choice of orbitals often changes a share by 10 to 60% of itself, and typically moves a centre by 0.1 eV, or by 0.3 for an early metal's d and 0.7 for a metal's p."}, "notes": ["Our DFT code projects the states on free atoms' orbitals, made orthogonal by Löwdin's method, and our own script averages over energy, so counts and shares are approximate.", "A shell's centre is the mean energy of the middle 80% of its filled states, over all its element's atoms, and its marks are the means around their 10% and 90% points. Its count includes its share of the bonds, so a formally empty shell has one too.", "What a shell has below the lowest energy that is counted, as in the 2s bands of N, O and F, is left out, so its count can be short.", "Energies are from the valence-band top, and states are counted down to −12 eV. A shell may have gaps between its marks, so its centre is a mean and needn't be a level. Weight in a distant band can pull a mark far out, and the centre too.", "The shares of the highest filled and the lowest empty state are means over any states that are degenerate with them. Those within 0.3 eV can differ, since a flatter band nearby can outweigh that state.", "The remaining notes are on the crystal's structure and ground state.", "A real form can lie above another if it is made at high pressure or temperature. DFT can also misrank two forms, as r²SCAN puts rutile above anatase, and hcp Co above bcc.", "The gap in r²SCAN is typically 20 to 30% too narrow, by our tests."], "caution": "Some of these results are doubtful; see the notes after them.", "structure": {"cell": {"a": 12.051}, "sites": [["Mg", "24c", 0, 0.25, 0.25], ["B", "24d", 0.25, 0, 0], ["B", "32e", 0.0804, 0.0804, 0.0804], ["O", "8a", 0, 0, 0], ["O", "96h", 0.0199, 0.098, 0.1808], ["Cl", "8b", 0.25, 0.25, 0.25]], "relaxed_in": "r²SCAN", "starting_structure": "a measured one from the Crystallography Open Database"}, "values": {"filled_shells": {"B 2p": {"electrons_per_atom": 1.1, "centre_eV": -5.34, "lower_mark_eV": -7.4, "upper_mark_eV": -2.3}, "O 2p": {"electrons_per_atom": 5.0, "centre_eV": -3.11, "lower_mark_eV": -7.2, "upper_mark_eV": -0.4}, "Cl 3p": {"electrons_per_atom": 5.8, "centre_eV": -1.09, "lower_mark_eV": -2.1, "upper_mark_eV": -0.4}}, "shares_within_0.3_eV_of_the_valence_band_top_percent": {"O 2p": 94, "Cl 3p": 3, "B 2p": 1, "the rest": 2}, "shares_within_0.3_eV_of_the_conduction_band_bottom_percent": {"O 2p": 5, "B 2p": 1, "the rest": 94}, "shares_of_the_highest_filled_state_percent": {"O 2p": 98, "B 2p": 1, "the rest": 1}, "shares_of_the_lowest_empty_state_percent": {"O 2p": 3, "the rest": 97}}, "ground_state": {"method": "r²SCAN", "program": "our DFT code", "energy_above_hull_meV_per_atom": 8, "magnetic_order": "none"}, "notes_on_the_results": {"notes": ["The rest of the states lies in shells that aren't named, such as most elements' outer s, or in no orbital, as between the atoms. At the conduction-band bottom it is so large that the named shells are a poor description. Most metals' empty p shells aren't projected on, so their neighbours' counts and shares take in part of that weight.", "The remaining notes are on the crystal's structure and ground state.", "The crystal lies 8 meV per atom above another structure of this formula, one from the Materials Project in space group Pca2_1."]}, "run_times": {"this_property": ["Our DFT code, r²SCAN single point with density of states (48 atoms, 4×4×4 k-mesh, 8×8×8 k-mesh for the density of states): 48 s on 16 vCPUs (AMD EPYC)."]}}